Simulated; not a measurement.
{"formula": "KAg2InF6", "space_group": "P2_1/c", "property": "spin–orbit splittings at the band edges", "method": {"name": "r²SCAN with spin–orbit coupling", "program": "dft", "known_error": "In our tests on 11 semiconductors with no atom heavier than tellurium, r²SCAN's split-off energies were typically 5% under the measured ones (in Carrier and Wei, arXiv:cond-mat/0403409), while its gaps are usually too narrow, and its spin splittings have had only one test against measurement (Sakano et al., arXiv:1205.3005)."}, "notes": ["The bands, and so the gap, were made self-consistent with spin–orbit coupling, with no atom moved.", "The crystal has an inversion, which with time reversal keeps every level twofold, so no band's spins are split.", "Coordinates of k are in the reciprocal axes of the conventional cell.", "The remaining notes are on the crystal's structure and ground state.", "r²SCAN puts Cu's and Ag's filled d levels too high, so such a compound's gap is typically 1 to 2 eV too narrow, and can close."], "structure": {"cell": {"a": 5.958, "b": 6.313, "c": 10.245, "beta": 123.95}, "sites": [["K", "2a", 0, 0, 0], ["Ag", "4e", 0.22, 0.0477, 0.7349], ["In", "2d", 0.5, 0, 0.5], ["F", "4e", 0.1654, 0.1562, 0.4628], ["F", "4e", 0.2459, 0.7365, 0.3938], ["F", "4e", 0.4125, 0.11, 0.2834]], "relaxed_in": "r²SCAN", "starting_structure": "a calculated one from the Alexandria database"}, "values": {"r²SCAN_gap_without_the_coupling_eV": 2.17, "r²SCAN_gap_with_the_coupling_eV": 2.09, "valence_top_at": "near k = (0.36, 0.01, −0.53)", "conduction_bottom_at": "Γ", "valence_spin_splitting_meV": 0, "valence_spin_splitting_coefficient_α_eV_Å": 0, "conduction_spin_splitting_meV": 0, "conduction_spin_splitting_coefficient_α_eV_Å": 0}, "ground_state": {"method": "r²SCAN", "program": "dft", "energy_above_hull_meV_per_atom": 22, "magnetic_order": "none"}, "notes_on_the_results": {"notes": ["Without the coupling, neither edge is a threefold level that lies clear of the other bands, so no split-off energy is given."]}, "run_times": {"this_property": ["r²SCAN+SOC single point with band energies (20 atoms, 36 k-points, with a search for the band edges over many further k-points): 24 s on 16 vCPUs (Intel Xeon)."]}}